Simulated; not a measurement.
{"material": "amorphous Hf₄₈Y₂₆Al₂₀Zr₆ oxide", "nominal_atomic_percent": {"Al": 7.22, "Hf": 17.33, "O": 63.9, "Y": 9.39, "Zr": 2.17}, "how_its_cells_were_made": "The learned potential PET-MAD-S 1.6 cooled 6 melts of about 98 atoms (starting temperature 4200 to 4500 K) at 93 to 99 K/ps, with its pressure corrected to DFT's, to 45% of their starting temperature, and then to 300 K in a few ps. VASP, in r²SCAN+rVV10 without spin, then relaxed each glass's atoms and volume at 0 K. Springs kept the hot anions from pairing. So fast a quench leaves more disorder than a real glass has, and the composition may really crystallise or unmix.", "cell": "Number 5 of 6. One cell's values scatter about the glass's.", "atoms_in_the_cell": {"Al": 7, "Hf": 17, "O": 64, "Y": 9, "Zr": 3}, "structure": {"method": "A learned potential's quench, last relaxed in r²SCAN+rVV10 by our DFT code.", "cubic_cell_side_angstrom": 10.804, "positions_angstrom": {"Al": [[8.27, 1.94, 9.52], [8.88, 5.09, 1.2], [4.24, 9.57, 0.39], [3.18, 0.86, 8.58], [7.53, 4.32, 8.24], [10.37, 0.92, 1.08], [4.27, 10.62, 2.88]], "Hf": [[7.76, 5.3, 5.17], [8.48, 2.52, 3.23], [1.75, 2.66, 6.55], [1.33, 8.92, 0.99], [5.37, 2.91, 3.11], [6.02, 8.2, 4.79], [1.49, 8.22, 8.51], [5.29, 2.6, 6.85], [10.21, 5.06, 8.49], [3.69, 10.26, 6.12], [3.04, 3.89, 9.4], [9.67, 10.32, 9.28], [5.18, 6.38, 7.29], [4.03, 6.93, 9.96], [7.37, 10.43, 1.68], [3.4, 4.77, 4.95], [7.04, 0.35, 5.13]], "O": [[2.9, 8.69, 10.29], [0.99, 4.37, 1.99], [6.73, 1.33, 3.28], [8.1, 5.87, 8.84], [9.73, 1.42, 10.34], [9.03, 3.42, 1.62], [0.36, 9.17, 2.77], [2.7, 10.01, 7.9], [7.02, 6.93, 6.32], [7.33, 9.5, 3.55], [4.36, 0.04, 9.85], [4.83, 8.59, 6.51], [0.65, 1.22, 2.45], [1.78, 7.15, 1.86], [7.28, 5.8, 1.03], [10.02, 9.16, 5.05], [3.35, 2.72, 0.21], [3.05, 5.53, 0.14], [9.89, 6.16, 2.23], [4.57, 7.95, 3.37], [3.4, 1.37, 6.65], [7.17, 2.23, 6.0], [4.09, 4.55, 2.96], [3.89, 1.5, 2.98], [7.42, 9.45, 6.15], [3.13, 7.09, 8.1], [1.91, 2.12, 8.6], [0.64, 7.69, 10.29], [3.29, 4.12, 6.95], [3.05, 9.77, 1.84], [5.9, 3.01, 1.2], [4.4, 2.31, 8.73], [9.42, 3.66, 4.54], [1.2, 4.73, 9.47], [2.21, 9.95, 4.8], [5.62, 0.47, 6.82], [9.02, 0.93, 4.68], [7.06, 6.81, 3.7], [0.09, 6.88, 7.73], [0.5, 1.23, 5.89], [8.68, 4.65, 6.8], [8.56, 0.75, 8.13], [8.96, 0.72, 2.07], [1.94, 6.17, 4.72], [0.02, 9.55, 7.95], [9.86, 5.4, 10.57], [8.33, 8.88, 8.88], [5.34, 10.56, 1.45], [4.73, 3.11, 5.04], [4.69, 5.23, 9.04], [4.76, 6.21, 5.32], [5.18, 7.91, 0.57], [6.17, 4.52, 7.03], [8.27, 8.81, 1.06], [7.01, 4.04, 3.64], [9.4, 6.49, 4.93], [5.06, 10.3, 4.46], [6.75, 2.9, 9.19], [9.05, 3.33, 8.71], [7.17, 0.64, 10.51], [0.14, 10.28, 0.16], [1.87, 3.43, 4.55], [0.29, 3.87, 7.01], [5.75, 7.68, 8.85]], "Y": [[2.42, 7.99, 3.73], [9.37, 2.41, 6.53], [6.41, 9.72, 8.11], [2.25, 2.71, 2.22], [9.21, 8.0, 6.73], [5.51, 6.22, 2.25], [0.19, 5.06, 3.98], [7.5, 7.32, 10.29], [9.13, 8.0, 3.18]], "Zr": [[5.41, 1.89, 10.5], [0.14, 10.73, 4.34], [0.94, 5.74, 0.58]]}}, "density": {"method": "The volume that VASP's r²SCAN+rVV10 gave after the learned potential's quench.", "known_error": "It was 4% from the measured density (root mean square) in 45 oxide glasses and dense films.", "g_per_cm3": 7.01}, "thermal_conductivity": {"method": "Calculated by the harmonic theory of Allen and Feldman, in r²SCAN+rVV10 without spin, by our plane-wave PAW DFT code. That relaxed the cell's atoms again at its volume, to 0.003 eV/Å, and found its force constants by perturbation theory, at 500 eV and Γ. They were interpolated to 4×4×4 wavevectors, with the long-ranged forces of the Born charges. A mode's diffusivity sums its couplings to the others by the heat flux, and we gave that sum's delta function a Gaussian's standard deviation of 1.2 meV, which is four spacings of the lower half of the modes. The modes have Bose–Einstein statistics, and the structure is frozen at every temperature. Anharmonicity, the long free paths of sound waves, any electrons' heat and a film's interfaces are left out.", "known_error": "It usually reads low, and it failed its check on films. For about 55 bulk oxide glasses at room temperature, it gave a median 0.8 of the measured value, and 0.65 to 1.1 for eight in ten. About a quarter of those were measured as diffusivities, which we multiplied by our own heat capacities. For 19 oxide and nitride films the median was 0.8 too, but that range was 0.5 to 1.6, and it predicted the changes between one laboratory's films no better than assuming none. In–Zn and In–Ga–Zn oxides read 0.45 to 0.75, and no oxide of Hf or Zr could be checked. Other temperatures are nearly unchecked, and the cold values can be much lower still, as Si₃N₄'s was at 100 K.", "at_300_k_w_per_m_k": 0.833, "along_x_y_and_z_at_300_k_w_per_m_k": [0.819, 0.853, 0.828], "by_temperature_w_per_m_k": {"100 K": 0.403, "150 K": 0.563, "200 K": 0.683, "250 K": 0.77, "300 K": 0.833, "400 K": 0.913, "500 K": 0.957, "600 K": 0.983}}, "dielectric_response": {"method": "Perturbation theory in r²SCAN+rVV10 by our DFT code, on a shifted 2×2×2 mesh, with the ions' part from the harmonic modes at Γ. One soft mode can dominate that part in a cell.", "known_error": "These weren't themselves checked against measurements. In 356 oxide cells both constants were a median 2% above those of a method in VASP, whose static constant erred by about 25% against measured oxides. That one was 1.6 to 1.8 times too high for five of nine films with much La or Zr, and only 0.4 to 0.6 of the four highest measured constants, those of Nb₂O₅, SrTa₂O₆, LaLuO₃ and a bismuth borate.", "electronic_dielectric_constant": 4.0, "static_dielectric_constant": 17.7, "mean_born_charges_e": {"Al": 2.91, "Hf": 4.78, "O": -2.37, "Y": 3.84, "Zr": 5.04}}, "run_times": ["r²SCAN+rVV10 relaxation, perturbation theory with a field and Allen–Feldman sums in our DFT code (100 atoms): 698 s on 16 vCPUs (AMD EPYC)."]}